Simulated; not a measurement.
{"material": "Nb₃Te₄ on Si(001)", "family": "metallic compounds on silicon and germanium", "design": {"semiconductor": "Si", "face": "(001)", "contact": "Nb3Te4"}, "name": "Nb₃Te₄ on Si(001)", "semiconductor": "Si", "semiconductor_face": "(001)", "contact": "Nb3Te4", "contact_structure": "relaxed from COD 2310663", "contact_space_group": "P6_3/m", "spin": "none, so any magnetic order is left out", "terminating_element": null, "segregated_element": null, "method": "Periodic cells of alternating semiconductor and contact, each with two interfaces and its own orientation of the contact, which takes the strain. The learned potential PET-MAD chose each cell's endings and arrangement. Our DFT code then relaxed all but the semiconductor's middle in r²SCAN (PAW, 480 eV). A barrier joins r²SCAN's Fermi level to the bulk's HSE06 band edges through the electrostatic potential in that middle, with spin–orbit coupling in the valence edge. It and the interface energy are means of the cell's two interfaces. The interface energy is against the bulk semiconductor and the strained contact, whose strain energy is the learned potential's, at the chemical potentials given, which are in the middle of any range that is left free, and against the pure element for any added atoms. That with no reservoir has each cell at the potentials that favour it least, of those that the two crystals allow. A relaxation has settled once its forces are under 0.12 eV/Å and the next step promises under 0.03 eV, or once they are under 0.35 eV/Å and two steps have gained under 0.03 eV.", "check_against_measurements": {"summary": "This method failed its comparison with measurements on such contacts. Against published barriers of 12 compound contacts on Si and Ge, half of them sputtered nitrides and most with one reading, it was 0.30 eV off (root mean square). The difference between two contacts was 0.36 eV off, which is worse than the 0.26 eV of predicting none, and had the right sign in only 7 of 18 pairs that differ by 0.2 eV or more. Three of the nitrides, including the worst miss, had an amorphous layer at the interface, which the calculation lacks, but it fails without them too. SiGe and interface energies are unchecked. So these values are this method's, and aren't known to be a real contact's.", "properties": {}}, "notes": ["every interface is clean and at 0 K; the search lets the outer 3 to 4 Å of each crystal mix, which for a reactive metal can take up most or all of the contact, as that may be only 11 Å thick", "the search is short and can miss the lowest arrangement, and the barriers have no image lowering or band bending", "the k-mesh is shifted to leave out the zone's centre, so states at a band's very edge aren't sampled; a negative barrier means that the Fermi level lies in the band, and its size is rough", "VASP supplied the band edges' small steps from the k-mesh to the true extrema, and the spin–orbit shift"], "electron_barrier_eV": 0.53, "hole_barrier_eV": 0.59, "hse06_band_gap_eV": 1.12, "interface_energy_J_per_m2": 0.87, "interface_energy_with_no_reservoir_J_per_m2": 1.21, "values_are": "means over the cells", "cells_without_a_result": 0, "barrier_standard_error_eV": 0.22, "barrier_standard_error_is": "from these cells' scatter", "chemical_potentials_against_the_elements_eV": {"Si": 0.0, "Nb": -0.65, "Te": -0.49}, "cells": [{"contact_face": "(10-10)", "contact_strains_percent": [0.6, -0.9], "area_angstrom2": 118.4, "formula": "Nb24Si143Te45", "electron_barrier_eV": 0.32, "hole_barrier_eV": 0.8, "interface_energy_J_per_m2": 0.95, "rough_electron_barriers_at_the_semiconductors_upper_and_lower_faces_from_the_field_in_its_middle_eV": [0.39, 0.25], "k_mesh": [4, 4, 1], "largest_force_eV_per_angstrom": 0.058, "relaxation_settled": true, "thickest_mixed_layer_angstrom": 0.0, "contact_atoms": 69, "contact_atoms_over_3.6_angstrom_from_the_semiconductors": 54, "structure_from_the_learned_potential": {"lattice_angstrom": [[7.693, 7.693, 0.0], [-7.693, 7.693, 0.0], [2.868, 0.849, 42.596]], "species": ["Te", "Te", "Te", "Nb", "Nb", "Nb", "Te", "Te", "Te", "Te", "Te", "Te", "Te", "Te", "Si", "Si", "Si", "Si", "Si", "Si", "Si", "Si", "Si", "Si", "Si", "Si", "Si", "Si", "Si", "Si", "Si", "Si", "Si", "Si", "Si", "Si", "Si", "Si", "Si", "Si", "Si", "Si", "Si", "Si", "Si", "Si", "Si", "Si", "Si", "Si", "Si", "Si", "Si", "Si", "Si", "Si", "Si", "Si", "Si", "Si", "Si", "Si", "Si", "Si", "Si", "Si", "Si", "Si", "Si", "Si", "Si", "Si", "Si", "Si", "Si", "Si", "Si", "Si", "Si", "Si", "Si", "Si", "Si", "Si", "Si", "Si", "Si", "Si", "Si", "Si", "Si", "Si", "Si", "Si", "Si", "Si", "Si", "Si", "Si", "Si", "Si", "Si", "Si", "Si", "Si", "Si", "Si", "Si", "Si", "Si", "Si", "Si", "Si", "Si", "Si", "Si", "Si", "Si", "Si", "Si", "Si", "Si", "Si", "Si", "Si", "Si", "Si", "Si", "Si", "Si", "Si", "Si", "Si", "Si", "Si", "Si", "Si", "Si", "Si", "Si", "Si", "Si", "Si", "Si", "Si", "Si", "Si", "Si", "Si", "Si", "Si", "Si", "Si", "Si", "Si", "Si", "Si", "Te", "Te", "Te", "Te", "Te", "Te", "Te", "Nb", "Nb", "Nb", "Te", "Te", "Te", "Te", "Te", "Te", "Nb", "Nb", "Nb", "Te", "Te", "Te", "Te", "Te", "Te", "Te", "Te", "Te", "Nb", "Nb", "Nb", "Nb", "Nb", "Nb", "Nb", "Nb", "Nb", "Nb", "Nb", "Nb", "Te", "Te", "Te", "Te", "Te", "Te", "Te", "Te", "Te", "Nb", "Nb", "Nb", "Te", "Te", "Te"], "cartesian_positions_angstrom": [[-4.509, 9.784, -16.201], [0.47, 4.572, -16.066], [-2.065, 7.168, -16.019], [-6.366, 7.863, -15.704], [-1.322, 2.554, -15.614], [-4.062, 5.399, -15.502], [6.845, 7.862, -13.96], [3.534, 7.585, -13.755], [0.622, 7.594, -13.702], [-4.881, 7.128, -13.368], [-1.936, 4.138, -13.25], [-1.937, 11.471, -13.244], [2.001, 11.208, -13.258], [1.953, 3.644, -13.041], [0.001, 11.57, -11.633], [-3.112, 7.713, -11.569], [3.855, 11.517, -11.549], [-0.608, 7.722, -11.515], [-3.772, 11.519, -11.486], [0.006, 3.912, -11.493], [6.848, 7.767, -11.422], [4.422, 7.687, -11.379], [-0.042, 13.523, -10.308], [-3.753, 5.818, -10.263], [-0.043, 9.643, -10.247], [-3.756, 9.561, -10.218], [-0.115, 1.954, -10.205], [-0.051, 5.844, -10.183], [3.886, 9.617, -10.167], [3.897, 5.764, -10.159], [-5.759, 5.838, -8.971], [-5.774, 9.577, -8.947], [1.902, 9.609, -8.897], [1.921, 5.806, -8.873], [-1.885, 13.413, -8.801], [-1.899, 9.641, -8.787], [-1.926, 5.722, -8.778], [-1.943, 1.969, -8.74], [1.915, 11.578, -7.566], [1.919, 3.831, -7.55], [-5.772, 7.699, -7.519], [1.927, 7.71, -7.489], [-1.916, 7.687, -7.467], [5.782, 7.678, -7.467], [-1.914, 11.533, -7.417], [-1.928, 3.854, -7.385], [0.015, -0.002, -6.124], [0.03, 3.844, -6.115], [3.805, 11.546, -6.12], [-3.854, 7.695, -6.131], [-3.871, 11.538, -6.127], [3.85, 7.691, -6.122], [0.008, 7.691, -6.118], [0.03, 11.543, -6.123], [0.0, 1.923, -4.76], [0.0, 5.77, -4.76], [-3.846, 5.77, -4.76], [-3.846, 9.616, -4.76], [3.846, 5.77, -4.76], [3.846, 9.616, -4.76], [0.0, 9.616, -4.76], [0.0, 13.462, -4.76], [-5.77, 5.77, -3.4], [1.923, 1.923, -3.4], [-1.923, 1.923, -3.4], [-1.923, 5.77, -3.4], [-1.923, 9.616, -3.4], [5.77, 5.77, -3.4], [1.923, 5.77, -3.4], [1.923, 9.616, -3.4], [-5.77, 7.693, -2.04], [1.923, 3.846, -2.04], [-1.923, 3.846, -2.04], [-1.923, 7.693, -2.04], [-1.923, 11.539, -2.04], [5.77, 7.693, -2.04], [1.923, 7.693, -2.04], [1.923, 11.539, -2.04], [3.846, 11.539, -0.68], [-3.846, 7.693, -0.68], [0.0, 0.0, -0.68], [0.0, 3.846, -0.68], [0.0, 7.693, -0.68], [0.0, 11.539, -0.68], [3.846, 3.846, -0.68], [3.846, 7.693, -0.68], [-3.846, 5.77, 0.68], [-3.846, 9.616, 0.68], [0.0, 1.923, 0.68], [0.0, 5.77, 0.68], [0.0, 9.616, 0.68], [0.0, 13.462, 0.68], [3.846, 5.77, 0.68], [3.846, 9.616, 0.68], [-1.923, 1.923, 2.04], [-1.923, 5.77, 2.04], [1.923, 13.462, 2.04], [-5.77, 9.616, 2.04], [1.923, 5.77, 2.04], [1.923, 9.616, 2.04], [-1.923, 9.616, 2.04], [5.77, 5.77, 2.04], [-1.923, 3.846, 3.4], [-1.923, 7.693, 3.4], [-5.77, 7.693, 3.4], [1.923, 3.846, 3.4], [1.923, 7.693, 3.4], [1.923, 11.539, 3.4], [-1.923, 11.539, 3.4], [5.77, 7.693, 3.4], [0.0, 0.0, 4.76], [0.0, 3.846, 4.76], [-3.846, 3.846, 4.76], [-3.846, 7.693, 4.76], [3.846, 3.846, 4.76], [3.846, 7.693, 4.76], [0.0, 7.693, 4.76], [0.0, 11.539, 4.76], [-0.041, 1.919, 6.133], [-0.014, 5.753, 6.136], [-3.816, 5.77, 6.112], [-3.826, 9.621, 6.127], [3.847, 5.763, 6.129], [3.895, 9.611, 6.122], [-0.026, 9.617, 6.11], [-0.034, 13.482, 6.118], [1.935, 9.592, 7.378], [-5.768, 5.819, 7.392], [1.908, 1.935, 7.42], [1.921, 5.7, 7.479], [5.749, 5.826, 7.534], [-1.925, 5.718, 7.542], [-1.917, 9.618, 7.543], [5.768, 9.613, 7.601], [1.931, 11.553, 8.637], [1.932, 7.672, 8.727], [-5.755, 7.737, 8.766], [-1.883, 7.646, 8.888], [-1.918, 11.604, 8.887], [1.839, 3.766, 8.869], [-1.942, 3.831, 9.024], [5.756, 7.694, 9.035], [0.112, 11.58, 10.084], [0.105, 7.546, 10.172], [-3.86, 7.676, 10.162], [3.792, 3.799, 10.18], [3.666, 11.529, 10.2], [-7.574, 7.691, 10.271], [3.689, 7.762, 10.292], [0.007, 3.888, 10.426], [0.396, 9.588, 11.27], [0.849, 13.43, 11.368], [-4.456, 5.814, 11.454], [2.86, 9.669, 11.488], [-3.659, 9.581, 11.537], [0.127, 1.846, 11.729], [0.408, 5.812, 11.845], [3.159, 5.721, 11.814], [-1.561, 9.497, 13.002], [-5.542, 9.68, 13.25], [6.216, 8.282, 13.451], [3.812, 10.73, 13.608], [0.237, 12.767, 13.702], [-3.638, 6.245, 13.813], [2.318, 12.27, 15.562], [-0.197, 14.718, 15.699], [5.064, 9.513, 15.728], [3.095, 7.695, 16.098], [0.545, 10.237, 16.123], [-2.124, 12.8, 16.18], [-5.522, 6.83, 17.144], [-0.291, 1.708, 17.176], [-2.975, 4.228, 17.072], [0.209, 12.543, 17.655], [5.394, 7.408, 17.675], [2.797, 9.978, 17.685], [-1.648, 10.658, 19.202], [3.487, 5.536, 19.197], [0.923, 8.09, 19.17], [-0.595, 14.264, 19.81], [4.541, 9.15, 19.789], [1.959, 11.718, 19.783], [-5.258, 9.612, 19.764], [-0.153, 4.464, 19.775], [-2.704, 7.028, 19.767], [-5.439, 6.872, 20.226], [-0.301, 1.727, 20.24], [-2.887, 4.297, 20.232], [-3.367, 11.522, 21.223], [1.771, 6.385, 21.203], [-0.778, 8.935, 21.206], [-0.443, 11.857, 21.413], [4.676, 6.751, 21.411], [2.136, 9.296, 21.38], [-6.014, 8.85, 22.345], [-0.906, 3.708, 22.367], [-3.454, 6.276, 22.364], [1.505, 13.802, 22.818], [6.635, 8.679, 22.85], [4.065, 11.235, 22.84], [-3.17, 9.115, 22.833], [1.917, 4.017, 22.876], [-0.614, 6.526, 22.843], [-2.146, 12.739, 23.426], [2.959, 7.594, 23.432], [0.439, 10.146, 23.412], [-4.01, 10.846, 24.99], [1.024, 5.745, 25.056], [-1.43, 8.231, 24.958], [-5.934, 8.862, 25.362], [-0.852, 3.791, 25.677], [-3.438, 6.311, 25.509]]}, "structure_relaxed_in_r2scan": {"lattice_angstrom": [[7.693, 7.693, 0.0], [-7.693, 7.693, 0.0], [2.928, 0.931, 42.593]], "species": ["Te", "Te", "Te", "Nb", "Nb", "Nb", "Te", "Te", "Te", "Te", "Te", "Te", "Te", "Te", "Si", "Si", "Si", "Si", "Si", "Si", "Si", "Si", "Si", "Si", "Si", "Si", "Si", "Si", "Si", "Si", "Si", "Si", "Si", "Si", "Si", "Si", "Si", "Si", "Si", "Si", "Si", "Si", "Si", "Si", "Si", "Si", "Si", "Si", "Si", "Si", "Si", "Si", "Si", "Si", "Si", "Si", "Si", "Si", "Si", "Si", "Si", "Si", "Si", "Si", "Si", "Si", "Si", "Si", "Si", "Si", "Si", "Si", "Si", "Si", "Si", "Si", "Si", "Si", "Si", "Si", "Si", "Si", "Si", "Si", "Si", "Si", "Si", "Si", "Si", "Si", "Si", "Si", "Si", "Si", "Si", "Si", "Si", "Si", "Si", "Si", "Si", "Si", "Si", "Si", "Si", "Si", "Si", "Si", "Si", "Si", "Si", "Si", "Si", "Si", "Si", "Si", "Si", "Si", "Si", "Si", "Si", "Si", "Si", "Si", "Si", "Si", "Si", "Si", "Si", "Si", "Si", "Si", "Si", "Si", "Si", "Si", "Si", "Si", "Si", "Si", "Si", "Si", "Si", "Si", "Si", "Si", "Si", "Si", "Si", "Si", "Si", "Si", "Si", "Si", "Si", "Si", "Si", "Te", "Te", "Te", "Te", "Te", "Te", "Te", "Nb", "Nb", "Nb", "Te", "Te", "Te", "Te", "Te", "Te", "Nb", "Nb", "Nb", "Te", "Te", "Te", "Te", "Te", "Te", "Te", "Te", "Te", "Nb", "Nb", "Nb", "Nb", "Nb", "Nb", "Nb", "Nb", "Nb", "Nb", "Nb", "Nb", "Te", "Te", "Te", "Te", "Te", "Te", "Te", "Te", "Te", "Nb", "Nb", "Nb", "Te", "Te", "Te"], "cartesian_positions_angstrom": [[-4.507, 9.749, -16.131], [0.478, 4.537, -16.066], [-2.046, 7.147, -15.982], [-6.358, 7.794, -15.716], [-1.44, 2.586, -15.641], [-4.033, 5.339, -15.547], [6.843, 7.846, -13.971], [3.55, 7.65, -13.745], [0.61, 7.538, -13.718], [-4.9, 7.057, -13.375], [-1.925, 4.132, -13.257], [-1.938, 11.461, -13.213], [1.964, 11.118, -13.202], [1.953, 3.612, -13.026], [-0.006, 11.559, -11.59], [-3.117, 7.712, -11.582], [3.857, 11.51, -11.539], [-0.603, 7.737, -11.518], [-3.776, 11.519, -11.465], [0.01, 3.917, -11.467], [6.859, 7.766, -11.424], [4.433, 7.695, -11.373], [-0.044, 13.526, -10.292], [-3.76, 5.824, -10.268], [-0.044, 9.635, -10.225], [-3.763, 9.556, -10.216], [-0.105, 1.952, -10.198], [-0.056, 5.86, -10.176], [3.889, 9.619, -10.152], [3.887, 5.771, -10.159], [-5.758, 5.838, -8.962], [-5.772, 9.578, -8.937], [1.904, 9.608, -8.886], [1.917, 5.814, -8.87], [-1.891, 13.409, -8.799], [-1.909, 9.634, -8.782], [-1.934, 5.717, -8.779], [-1.935, 1.965, -8.736], [1.915, 11.576, -7.567], [1.918, 3.836, -7.556], [-5.771, 7.698, -7.512], [1.927, 7.71, -7.479], [-1.918, 7.681, -7.472], [5.78, 7.673, -7.471], [-1.917, 11.528, -7.416], [-1.929, 3.852, -7.384], [0.01, -0.002, -6.123], [0.032, 3.844, -6.115], [3.803, 11.546, -6.119], [-3.85, 7.696, -6.128], [-3.874, 11.54, -6.128], [3.852, 7.691, -6.12], [0.003, 7.69, -6.117], [0.03, 11.544, -6.122], [0.0, 1.923, -4.76], [0.0, 5.77, -4.76], [-3.846, 5.77, -4.76], [-3.846, 9.616, -4.76], [3.846, 5.77, -4.76], [3.846, 9.616, -4.76], [0.0, 9.616, -4.76], [0.0, 13.462, -4.76], [-5.77, 5.77, -3.4], [1.923, 1.923, -3.4], [-1.923, 1.923, -3.4], [-1.923, 5.77, -3.4], [-1.923, 9.616, -3.4], [5.77, 5.77, -3.4], [1.923, 5.77, -3.4], [1.923, 9.616, -3.4], [-5.77, 7.693, -2.04], [1.923, 3.846, -2.04], [-1.923, 3.846, -2.04], [-1.923, 7.693, -2.04], [-1.923, 11.539, -2.04], [5.77, 7.693, -2.04], [1.923, 7.693, -2.04], [1.923, 11.539, -2.04], [3.846, 11.539, -0.68], [-3.846, 7.693, -0.68], [0.0, 0.0, -0.68], [0.0, 3.846, -0.68], [0.0, 7.693, -0.68], [0.0, 11.539, -0.68], [3.846, 3.846, -0.68], [3.846, 7.693, -0.68], [-3.846, 5.77, 0.68], [-3.846, 9.616, 0.68], [0.0, 1.923, 0.68], [0.0, 5.77, 0.68], [0.0, 9.616, 0.68], [0.0, 13.462, 0.68], [3.846, 5.77, 0.68], [3.846, 9.616, 0.68], [-1.923, 1.923, 2.04], [-1.923, 5.77, 2.04], [1.923, 13.462, 2.04], [-5.77, 9.616, 2.04], [1.923, 5.77, 2.04], [1.923, 9.616, 2.04], [-1.923, 9.616, 2.04], [5.77, 5.77, 2.04], [-1.923, 3.846, 3.4], [-1.923, 7.693, 3.4], [-5.77, 7.693, 3.4], [1.923, 3.846, 3.4], [1.923, 7.693, 3.4], [1.923, 11.539, 3.4], [-1.923, 11.539, 3.4], [5.77, 7.693, 3.4], [0.0, 0.0, 4.76], [0.0, 3.846, 4.76], [-3.846, 3.846, 4.76], [-3.846, 7.693, 4.76], [3.846, 3.846, 4.76], [3.846, 7.693, 4.76], [0.0, 7.693, 4.76], [0.0, 11.539, 4.76], [-0.04, 1.923, 6.133], [-0.018, 5.752, 6.139], [-3.823, 5.772, 6.112], [-3.824, 9.622, 6.124], [3.839, 5.761, 6.132], [3.892, 9.611, 6.12], [-0.022, 9.616, 6.112], [-0.033, 13.482, 6.116], [1.938, 9.594, 7.39], [-5.775, 5.824, 7.4], [1.911, 1.945, 7.42], [1.915, 5.7, 7.487], [5.746, 5.824, 7.526], [-1.934, 5.719, 7.538], [-1.918, 9.618, 7.535], [5.764, 9.614, 7.592], [1.925, 11.559, 8.641], [1.915, 7.669, 8.736], [-5.758, 7.748, 8.761], [-1.884, 7.652, 8.872], [-1.92, 11.6, 8.873], [1.833, 3.767, 8.887], [-1.95, 3.825, 9.01], [5.756, 7.699, 9.015], [0.101, 11.58, 10.081], [0.088, 7.554, 10.168], [-3.857, 7.681, 10.144], [3.802, 3.785, 10.173], [3.665, 11.525, 10.198], [-7.585, 7.7, 10.256], [3.69, 7.768, 10.273], [-0.015, 3.889, 10.417], [0.376, 9.592, 11.273], [0.852, 13.444, 11.335], [-4.454, 5.821, 11.433], [2.85, 9.667, 11.486], [-3.659, 9.569, 11.518], [0.129, 1.84, 11.732], [0.387, 5.811, 11.822], [3.169, 5.726, 11.799], [-1.572, 9.489, 13.012], [-5.528, 9.664, 13.254], [6.176, 8.22, 13.371], [3.865, 10.743, 13.558], [0.255, 12.75, 13.674], [-3.658, 6.264, 13.797], [2.32, 12.258, 15.525], [-0.202, 14.706, 15.681], [5.074, 9.515, 15.716], [3.088, 7.666, 15.988], [0.556, 10.213, 16.065], [-2.146, 12.786, 16.096], [-5.54, 6.808, 17.147], [-0.32, 1.668, 17.214], [-2.967, 4.219, 17.08], [0.182, 12.526, 17.594], [5.358, 7.382, 17.628], [2.83, 9.897, 17.625], [-1.6, 10.693, 19.178], [3.524, 5.566, 19.185], [0.979, 8.113, 19.157], [-0.585, 14.268, 19.773], [4.562, 9.145, 19.767], [1.978, 11.708, 19.724], [-5.235, 9.62, 19.778], [-0.126, 4.477, 19.79], [-2.683, 7.046, 19.768], [-5.426, 6.88, 20.229], [-0.27, 1.731, 20.255], [-2.866, 4.316, 20.226], [-3.336, 11.524, 21.199], [1.794, 6.392, 21.196], [-0.753, 8.95, 21.179], [-0.407, 11.866, 21.409], [4.703, 6.756, 21.417], [2.155, 9.306, 21.384], [-6.003, 8.843, 22.345], [-0.905, 3.717, 22.366], [-3.449, 6.275, 22.345], [1.508, 13.798, 22.805], [6.64, 8.676, 22.839], [4.058, 11.231, 22.809], [-3.142, 9.128, 22.831], [1.953, 4.016, 22.88], [-0.604, 6.549, 22.848], [-2.142, 12.719, 23.418], [2.967, 7.586, 23.428], [0.438, 10.136, 23.41], [-3.913, 10.878, 25.008], [1.094, 5.801, 25.058], [-1.354, 8.293, 24.982], [-5.884, 8.944, 25.362], [-0.856, 3.841, 25.582], [-3.373, 6.372, 25.473]]}}, {"contact_face": "(10-10)", "contact_strains_percent": [6.7, 5.1], "area_angstrom2": 88.8, "formula": "Nb20Si108Te32", "electron_barrier_eV": 0.75, "hole_barrier_eV": 0.37, "interface_energy_J_per_m2": 0.8, "k_mesh": [4, 2, 1], "largest_force_eV_per_angstrom": 0.05, "relaxation_settled": true, "thickest_mixed_layer_angstrom": 0.0, "contact_atoms": 52, "contact_atoms_over_3.6_angstrom_from_the_semiconductors": 36, "structure_from_the_learned_potential": {"lattice_angstrom": [[7.693, 0.0, 0.0], [0.0, 11.539, 0.0], [-1.93, -2.891, 43.385]], "species": ["Te", "Te", "Nb", "Nb", "Te", "Te", "Te", "Te", "Nb", "Nb", "Te", "Te", "Si", "Si", "Si", "Si", "Si", "Si", "Si", "Si", "Si", "Si", "Si", "Si", "Si", "Si", "Si", "Si", "Si", "Si", "Si", "Si", "Si", "Si", "Si", "Si", "Si", "Si", "Si", "Si", "Si", "Si", "Si", "Si", "Si", "Si", "Si", "Si", "Si", "Si", "Si", "Si", "Si", "Si", "Si", "Si", "Si", "Si", "Si", "Si", "Si", "Si", "Si", "Si", "Si", "Si", "Si", "Si", "Si", "Si", "Si", "Si", "Si", "Si", "Si", "Si", "Si", "Si", "Si", "Si", "Si", "Si", "Si", "Si", "Si", "Si", "Si", "Si", "Si", "Si", "Si", "Si", "Si", "Si", "Si", "Si", "Si", "Si", "Si", "Si", "Si", "Si", "Si", "Si", "Si", "Si", "Si", "Si", "Si", "Si", "Si", "Si", "Si", "Si", "Si", "Si", "Si", "Si", "Si", "Si", "Te", "Te", "Nb", "Nb", "Te", "Te", "Te", "Te", "Nb", "Nb", "Te", "Te", "Te", "Te", "Nb", "Nb", "Te", "Te", "Te", "Te", "Te", "Te", "Nb", "Nb", "Nb", "Nb", "Nb", "Nb", "Nb", "Nb", "Te", "Te", "Te", "Te", "Te", "Te", "Nb", "Nb", "Te", "Te"], "cartesian_positions_angstrom": [[5.776, 1.653, -16.648], [1.93, 1.695, -16.569], [1.926, 10.53, -16.442], [5.769, 10.522, -16.453], [3.848, 10.362, -14.341], [0.009, 10.367, -14.342], [7.685, 3.026, -13.69], [3.872, 3.029, -13.694], [5.771, 0.82, -13.65], [1.93, 0.834, -13.577], [5.772, 7.301, -13.169], [1.925, 7.258, -13.134], [3.875, 0.273, -11.772], [7.668, 0.274, -11.774], [7.684, 7.677, -11.534], [3.859, 7.676, -11.534], [6.982, 3.776, -11.33], [4.566, 3.775, -11.33], [3.855, 9.787, -10.412], [7.689, 9.789, -10.413], [7.656, 5.746, -10.195], [3.892, 5.745, -10.195], [7.633, 1.908, -10.089], [3.914, 1.907, -10.088], [5.772, 9.65, -8.981], [1.925, 9.665, -9.0], [1.927, 5.732, -8.877], [1.927, 1.975, -8.834], [5.774, 5.782, -8.776], [5.774, 1.86, -8.686], [1.925, 7.731, -7.578], [1.926, 11.541, -7.531], [5.772, 7.757, -7.517], [1.926, 3.86, -7.451], [5.771, 11.457, -7.438], [5.772, 3.842, -7.424], [3.829, -0.017, -6.123], [3.843, 3.852, -6.096], [3.838, 7.708, -6.157], [0.021, -0.017, -6.124], [0.007, 3.852, -6.096], [0.012, 7.708, -6.157], [3.846, 1.923, -4.76], [3.846, 5.77, -4.76], [3.846, 9.616, -4.76], [0.0, 1.923, -4.76], [0.0, 5.77, -4.76], [0.0, 9.616, -4.76], [5.77, 9.616, -3.4], [5.77, 1.923, -3.4], [5.77, 5.77, -3.4], [1.923, 9.616, -3.4], [1.923, 1.923, -3.4], [1.923, 5.77, -3.4], [5.77, 11.539, -2.04], [5.77, 3.846, -2.04], [5.77, 7.693, -2.04], [1.923, 11.539, -2.04], [1.923, 3.846, -2.04], [1.923, 7.693, -2.04], [0.0, 7.693, -0.68], [0.0, 0.0, -0.68], [0.0, 3.846, -0.68], [3.846, 7.693, -0.68], [3.846, 0.0, -0.68], [3.846, 3.846, -0.68], [0.0, 9.616, 0.68], [0.0, 1.923, 0.68], [0.0, 5.77, 0.68], [3.846, 9.616, 0.68], [3.846, 1.923, 0.68], [3.846, 5.77, 0.68], [1.923, 5.77, 2.04], [1.923, 9.616, 2.04], [1.923, 1.923, 2.04], [5.77, 5.77, 2.04], [5.77, 9.616, 2.04], [5.77, 1.923, 2.04], [1.923, 7.693, 3.4], [1.923, 11.539, 3.4], [1.923, 3.846, 3.4], [5.77, 7.693, 3.4], [5.77, 11.539, 3.4], [5.77, 3.846, 3.4], [3.846, 3.846, 4.76], [3.846, 7.693, 4.76], [3.846, 0.0, 4.76], [0.0, 3.846, 4.76], [0.0, 7.693, 4.76], [0.0, 0.0, 4.76], [3.856, 5.755, 6.156], [3.85, 9.611, 6.096], [3.865, 1.94, 6.123], [7.679, 5.755, 6.157], [7.686, 9.611, 6.096], [7.672, 1.941, 6.124], [1.921, 9.622, 7.423], [1.922, 2.008, 7.436], [5.767, 9.602, 7.451], [1.921, 5.709, 7.515], [5.768, 1.921, 7.532], [5.766, 5.736, 7.579], [1.924, 0.066, 8.684], [1.917, 7.682, 8.778], [5.77, 11.486, 8.834], [5.765, 7.733, 8.88], [5.767, 3.8, 8.997], [1.919, 3.817, 8.977], [0.064, 0.02, 10.088], [3.782, 0.017, 10.089], [0.036, 7.721, 10.198], [3.799, 7.718, 10.196], [7.696, 3.679, 10.407], [3.837, 3.678, 10.405], [0.711, 9.69, 11.331], [3.129, 9.688, 11.332], [0.006, 5.788, 11.534], [3.828, 5.786, 11.534], [0.017, 1.658, 11.767], [3.811, 1.656, 11.767], [5.763, 6.206, 13.133], [1.917, 6.168, 13.17], [5.765, 1.088, 13.568], [1.916, 1.099, 13.639], [0.01, 10.433, 13.691], [3.83, 10.434, 13.692], [3.842, 3.097, 14.341], [7.691, 3.098, 14.344], [1.921, 2.952, 16.464], [5.763, 2.944, 16.445], [5.769, 0.234, 16.545], [1.922, 0.29, 16.652], [3.849, 4.47, 17.766], [7.681, 4.465, 17.766], [3.945, 1.63, 18.256], [7.586, 1.628, 18.257], [3.861, 10.431, 19.62], [7.674, 10.424, 19.623], [1.923, 6.788, 20.123], [5.76, 6.771, 20.13], [1.923, 2.38, 20.284], [5.769, 2.413, 20.362], [3.827, 4.768, 20.689], [7.698, 4.776, 20.687], [1.929, 9.904, 21.594], [5.761, 9.898, 21.612], [3.838, 0.635, 21.764], [7.696, 0.64, 21.752], [1.928, 5.802, 22.705], [5.751, 5.792, 22.708], [3.844, 8.18, 23.092], [7.692, 8.156, 23.035], [3.833, 3.786, 23.268], [7.692, 3.802, 23.264], [1.909, 0.118, 23.738], [5.78, 0.126, 23.738], [1.852, 8.94, 25.127], [5.84, 8.941, 25.127], [1.912, 6.108, 25.627], [5.769, 6.11, 25.628]]}, "structure_relaxed_in_r2scan": {"lattice_angstrom": [[7.693, 0.0, 0.0], [0.0, 11.539, 0.0], [-1.927, -2.789, 43.359]], "species": ["Te", "Te", "Nb", "Nb", "Te", "Te", "Te", "Te", "Nb", "Nb", "Te", "Te", "Si", "Si", "Si", "Si", "Si", "Si", "Si", "Si", "Si", "Si", "Si", "Si", "Si", "Si", "Si", "Si", "Si", "Si", "Si", "Si", "Si", "Si", "Si", "Si", "Si", "Si", "Si", "Si", "Si", "Si", "Si", "Si", "Si", "Si", "Si", "Si", "Si", "Si", "Si", "Si", "Si", "Si", "Si", "Si", "Si", "Si", "Si", "Si", "Si", "Si", "Si", "Si", "Si", "Si", "Si", "Si", "Si", "Si", "Si", "Si", "Si", "Si", "Si", "Si", "Si", "Si", "Si", "Si", "Si", "Si", "Si", "Si", "Si", "Si", "Si", "Si", "Si", "Si", "Si", "Si", "Si", "Si", "Si", "Si", "Si", "Si", "Si", "Si", "Si", "Si", "Si", "Si", "Si", "Si", "Si", "Si", "Si", "Si", "Si", "Si", "Si", "Si", "Si", "Si", "Si", "Si", "Si", "Si", "Te", "Te", "Nb", "Nb", "Te", "Te", "Te", "Te", "Nb", "Nb", "Te", "Te", "Te", "Te", "Nb", "Nb", "Te", "Te", "Te", "Te", "Te", "Te", "Nb", "Nb", "Nb", "Nb", "Nb", "Nb", "Nb", "Nb", "Te", "Te", "Te", "Te", "Te", "Te", "Nb", "Nb", "Te", "Te"], "cartesian_positions_angstrom": [[5.77, 1.556, -16.601], [1.925, 1.588, -16.493], [1.925, 10.391, -16.396], [5.769, 10.386, -16.419], [3.845, 10.373, -14.286], [0.002, 10.382, -14.285], [7.672, 3.045, -13.707], [3.869, 3.052, -13.708], [5.764, 0.817, -13.598], [1.93, 0.838, -13.554], [5.771, 7.253, -13.198], [1.924, 7.207, -13.16], [3.865, 0.258, -11.72], [7.676, 0.26, -11.723], [7.681, 7.671, -11.556], [3.86, 7.67, -11.556], [6.982, 3.784, -11.333], [4.559, 3.784, -11.333], [3.856, 9.773, -10.408], [7.687, 9.775, -10.409], [7.653, 5.754, -10.206], [3.887, 5.754, -10.205], [7.631, 1.927, -10.075], [3.909, 1.927, -10.076], [5.772, 9.648, -8.978], [1.924, 9.659, -9.001], [1.924, 5.732, -8.884], [1.924, 1.981, -8.822], [5.77, 5.784, -8.785], [5.77, 1.86, -8.679], [1.923, 7.724, -7.584], [1.924, 11.536, -7.536], [5.77, 7.753, -7.518], [1.923, 3.868, -7.449], [5.77, 11.456, -7.437], [5.77, 3.846, -7.433], [3.826, -0.018, -6.123], [3.845, 3.854, -6.098], [3.833, 7.709, -6.158], [0.021, -0.018, -6.123], [0.002, 3.854, -6.098], [0.014, 7.709, -6.158], [3.846, 1.923, -4.76], [3.846, 5.77, -4.76], [3.846, 9.616, -4.76], [0.0, 1.923, -4.76], [0.0, 5.77, -4.76], [0.0, 9.616, -4.76], [5.77, 9.616, -3.4], [5.77, 1.923, -3.4], [5.77, 5.77, -3.4], [1.923, 9.616, -3.4], [1.923, 1.923, -3.4], [1.923, 5.77, -3.4], [5.77, 11.539, -2.04], [5.77, 3.846, -2.04], [5.77, 7.693, -2.04], [1.923, 11.539, -2.04], [1.923, 3.846, -2.04], [1.923, 7.693, -2.04], [0.0, 7.693, -0.68], [0.0, 0.0, -0.68], [0.0, 3.846, -0.68], [3.846, 7.693, -0.68], [3.846, 0.0, -0.68], [3.846, 3.846, -0.68], [0.0, 9.616, 0.68], [0.0, 1.923, 0.68], [0.0, 5.77, 0.68], [3.846, 9.616, 0.68], [3.846, 1.923, 0.68], [3.846, 5.77, 0.68], [1.923, 5.77, 2.04], [1.923, 9.616, 2.04], [1.923, 1.923, 2.04], [5.77, 5.77, 2.04], [5.77, 9.616, 2.04], [5.77, 1.923, 2.04], [1.923, 7.693, 3.4], [1.923, 11.539, 3.4], [1.923, 3.846, 3.4], [5.77, 7.693, 3.4], [5.77, 11.539, 3.4], [5.77, 3.846, 3.4], [3.846, 3.846, 4.76], [3.846, 7.693, 4.76], [3.846, 0.0, 4.76], [0.0, 3.846, 4.76], [0.0, 7.693, 4.76], [0.0, 0.0, 4.76], [3.86, 5.753, 6.158], [3.847, 9.608, 6.097], [3.866, 1.942, 6.123], [7.678, 5.753, 6.158], [7.691, 9.608, 6.098], [7.672, 1.942, 6.123], [1.923, 9.615, 7.434], [1.922, 2.006, 7.438], [5.769, 9.594, 7.448], [1.922, 5.707, 7.516], [5.769, 1.925, 7.536], [5.769, 5.737, 7.584], [1.922, 0.063, 8.68], [1.922, 7.675, 8.783], [5.769, 11.48, 8.823], [5.769, 7.729, 8.883], [5.768, 3.801, 9.002], [1.922, 3.814, 8.98], [0.062, -0.004, 10.075], [3.783, -0.004, 10.075], [0.04, 7.703, 10.204], [3.805, 7.703, 10.204], [7.698, 3.684, 10.409], [3.838, 3.684, 10.41], [0.711, 9.674, 11.327], [3.133, 9.674, 11.327], [0.014, 5.787, 11.556], [3.83, 5.786, 11.556], [0.016, 1.659, 11.725], [3.827, 1.658, 11.726], [5.768, 6.244, 13.158], [1.921, 6.201, 13.201], [5.77, 1.071, 13.554], [1.919, 1.091, 13.599], [0.019, 10.398, 13.702], [3.823, 10.401, 13.703], [3.842, 3.066, 14.303], [7.692, 3.068, 14.304], [1.922, 3.026, 16.442], [5.766, 3.02, 16.412], [5.769, 0.283, 16.486], [1.92, 0.319, 16.61], [3.855, 4.507, 17.775], [7.679, 4.505, 17.775], [3.932, 1.662, 18.153], [7.603, 1.661, 18.158], [3.86, 10.515, 19.616], [7.672, 10.508, 19.625], [1.923, 6.825, 20.141], [5.763, 6.84, 20.149], [1.925, 2.384, 20.251], [5.762, 2.393, 20.307], [3.853, 4.816, 20.682], [7.68, 4.816, 20.68], [1.931, 9.918, 21.552], [5.754, 9.897, 21.573], [3.83, 0.672, 21.806], [7.706, 0.691, 21.788], [1.913, 5.785, 22.702], [5.774, 5.785, 22.706], [3.839, 8.215, 23.118], [7.695, 8.207, 23.072], [3.839, 3.774, 23.243], [7.694, 3.762, 23.237], [1.907, 0.077, 23.744], [5.782, 0.086, 23.732], [1.847, 8.946, 25.217], [5.84, 8.949, 25.214], [1.911, 6.105, 25.612], [5.775, 6.107, 25.613]]}}], "notes_on_the_results": {"notes": ["the search could add or remove atoms at the chemical potentials given, as if from a reservoir, and the interface energy includes what that gained; had the two crystals been their only source, with pure elements left over, the same cells would give 1.21 J/m², or less if those elements reacted in turn"]}, "run_times": ["structure search with the learned potential PET-MAD, 2 runs (160 to 212 atoms): 447 to 1,164 s each on 16 vCPUs (AMD EPYC, Intel Xeon).", "r²SCAN relaxation in our DFT code, 2 runs (160 to 212 atoms): 675 to 993 s each on 16 vCPUs (Intel Xeon).", "r²SCAN single point in our DFT code (212 atoms): 616 s on 60 vCPUs (AMD EPYC).", "r²SCAN single point in our DFT code (160 atoms): 140 s on 16 vCPUs (AMD EPYC)."]}